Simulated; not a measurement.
{"series": "Knocking N, kicked with any ligands of its own, off β-Si₃N₄(0001) with 6.0 NH₂ and 6.0 NH per nm², along the normal, after a modification (added HF)", "what_changes": "the coverage, and with it the site", "about": "These values are gathered from the members' own records, and the series may have further members that aren't given here. A pair of members is compared in the methods that have both. The methods disagree on it if two put it in opposite orders, each by more than any stated margin, and it's otherwise too close to tell if one is within that margin. Signs are counted likewise. A percentage is null where the mean size is within the margin. Agreement between methods doesn't show that they're right.", "quantities": [{"quantity": "the least kick that takes it off, in eV", "methods_and_checks": ["Molecular dynamics in r²SCAN in VASP, on few k-points, with each threshold found to within 3%. Where surfaces are compared, each has one site, chosen for its few bonds to the host, and beside a foreign atom if any is. It needn't be the easiest site. A group's atoms all get the same velocity, and the threshold for a recoil of just one of them could be quite different. A sample was searched again in other functionals. Three thresholds in r²SCAN were checked against electron-beam damage. A threshold's largest part is the energy to free an atom, which was checked by 24 elements' cohesive energies, without zero-point or spin–orbit terms. In r²SCAN those are a mean of 0.36 eV (6%) off, and the differences between elements 0.51 eV (25%), of which 94% have the right sign. The three thresholds meet the marks that were set beforehand, and those differences miss theirs, of 20%. Neither check has a surface of this sort, so it's unchecked."], "members": [{"member": "none: NH₂ from atom 132, with 1 bond to Si", "r²SCAN": 5.43}, {"member": "2 in the cell, or 1.3 per nm²: NH₃ from atom 129, with 0 bonds to the rest", "note": "Its own record lists doubts.", "r²SCAN": 0.433}]}, {"quantity": "the frozen removal energy, in eV", "methods_and_checks": ["In VASP, on few k-points. The energy to take the kicked atoms far away with every atom frozen, theirs and the slab's, as single points on the r²SCAN structure. The slab and the free atoms are each neutral, and each the lowest that a few starting spins led to. The other methods start from r²SCAN's electronic states, and only rVV10 has long-range dispersion. Nothing relaxes, so it's more than a desorption energy. It can't be measured."], "members": [{"member": "none: NH₂ from atom 132, with 1 bond to Si", "r²SCAN": 4.78, "r²SCAN+rVV10": 4.91, "PBEsol": 5.15, "RPBE": 4.37, "HSE06": 4.82}, {"member": "2 in the cell, or 1.3 per nm²: NH₃ from atom 129, with 0 bonds to the rest", "note": "Its own record lists doubts.", "r²SCAN": 0.43, "r²SCAN+rVV10": 0.54, "PBEsol": 0.44, "RPBE": 0.19, "HSE06": 0.35}], "agreement": {"margin": 0.1, "all methods": {"on_each_member's_sign": {"agree": 2, "disagree": 0}, "on_each_pair's_order": {"agree": 1, "disagree": 0}}, "r²SCAN+rVV10 against r²SCAN": {"on_each_member's_sign": {"agree": 2, "disagree": 0}, "on_each_pair's_order": {"agree": 1, "disagree": 0}, "mean_difference": 0.12, "mean_absolute_difference_as_percent_of_the_mean_size": 4.6, "mean_absolute_difference_in_changes_between_members_as_percent_of_their_mean_size": 0.5}, "PBEsol against r²SCAN": {"on_each_member's_sign": {"agree": 2, "disagree": 0}, "on_each_pair's_order": {"agree": 1, "disagree": 0}, "mean_difference": 0.19, "mean_absolute_difference_as_percent_of_the_mean_size": 7.3, "mean_absolute_difference_in_changes_between_members_as_percent_of_their_mean_size": 8.3}, "RPBE against r²SCAN": {"on_each_member's_sign": {"agree": 2, "disagree": 0}, "on_each_pair's_order": {"agree": 1, "disagree": 0}, "mean_difference": -0.325, "mean_absolute_difference_as_percent_of_the_mean_size": 12.5, "mean_absolute_difference_in_changes_between_members_as_percent_of_their_mean_size": 3.9}, "HSE06 against r²SCAN": {"on_each_member's_sign": {"agree": 2, "disagree": 0}, "on_each_pair's_order": {"agree": 1, "disagree": 0}, "mean_difference": -0.02, "mean_absolute_difference_as_percent_of_the_mean_size": 2.3, "mean_absolute_difference_in_changes_between_members_as_percent_of_their_mean_size": 2.8}}}]}